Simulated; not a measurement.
{"formula": "Ag2ZnCoF6", "space_group": "P2_1/c", "property": "Bader charges", "method": {"name": "r²SCAN+U (U = 2.3 eV on Co), with Bader's analysis of the density", "program": "our DFT code", "known_error": "In our tests on over 100 crystals, our DFT code's and VASP's mean charges of an element differed by 0.01 e in the median, and by about 0.3 e at most, in perchlorates, where our DFT code's match a calculation with all the electrons."}, "notes": ["A Bader charge is not an oxidation state: in a salt it's usually smaller, and in an alloy it also counts how the atoms share the space.", "Our own script averages the atoms' charges, and gives any maximum of the density on a bond between two like atoms of a non-metal or metalloid to those atoms.", "The remaining notes are on the crystal's structure and ground state.", "In our tests on five chlorides and bromides, the gap in r²SCAN with a U was up to 1.5 eV too narrow. We have tested no fluoride, whose gap may be several eV too narrow.", "r²SCAN+U can choose the wrong magnetic order, or give one to a crystal that really has none."], "structure": {"cell": {"a": 5.626, "b": 5.623, "c": 9.706, "beta": 125.62}, "sites": [["Ag", "4e", 0.2583, 0.0326, 0.7501], ["Zn", "2a", 0, 0, 0], ["Co", "2d", 0.5, 0, 0.5], ["F", "4e", 0.1641, 0.0183, 0.2489], ["F", "4e", 0.2608, 0.7172, 0.0458], ["F", "4e", 0.3241, 0.217, 0.0427]], "relaxed_in": "r²SCAN+U (U = 2.3 eV on Co)", "starting_structure": "a calculated one from the Alexandria database"}, "values": {"mean_charges_e": {"Ag": 0.8, "Zn": 1.52, "Co": 1.55, "F": -0.78}, "mean_basin_volumes_Å3": {"Ag": 17.9, "Zn": 8.2, "Co": 8.8, "F": 12.0}}, "ground_state": {"method": "r²SCAN+U", "program": "our DFT code", "energy_above_hull_meV_per_atom": 0, "magnetic_order": "antiferromagnetic"}, "run_times": {"this_property": ["Our DFT code, r²SCAN+U single point with Bader charges (40 atoms, 96 k-points, spin-polarised): 3.3 min on 16 vCPUs (AMD EPYC)."]}}